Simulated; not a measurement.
{"formula": "C6H6CdN4", "space_group": "P-1", "property": "electric field gradients and quadrupole couplings", "method": {"name": "r²SCAN+rVV10", "program": "dft", "known_error": "In our tests on 74 crystals, 83 quadrupole couplings of various elements lay typically 10% from the measured ones, and within 25% four times in five, though small ones can be far off."}, "notes": ["The gradients are for atoms at rest. Vzz is the tensor's principal value of largest size. A coupling is the size of eQVzz/h, for the isotope's tabulated quadrupole moment Q (Stone, IAEA, INDC(NDS)-0833, 2021). A site's number counts its element's sites in the structure's order.", "Our tests had no ²H, and no ¹⁴N in a molecule. Where water or a CH₃, NH₃ or NH₄ group turns, a measured coupling is an average, and can be far smaller.", "The remaining notes are on the crystal's structure and ground state.", "The gap in r²SCAN+rVV10 is typically 20 to 30% too narrow, by our tests."], "caution": "Some of these results are doubtful; see the notes after them.", "values": {"sites": {"Cd1": {"Vzz_1e21_V_per_m2": 11.2, "asymmetry": 0.3}, "Cd2": {"Vzz_1e21_V_per_m2": -2.03, "asymmetry": 0.78}, "Cd3": {"Vzz_1e21_V_per_m2": -4.44, "asymmetry": 0.82}, "C1": {"Vzz_1e21_V_per_m2": -6.32, "asymmetry": 0.02}, "C2": {"Vzz_1e21_V_per_m2": -1.84, "asymmetry": 0.22}, "C3": {"Vzz_1e21_V_per_m2": -1.91, "asymmetry": 0.09}, "C4": {"Vzz_1e21_V_per_m2": 3.7, "asymmetry": 0.03}, "C5": {"Vzz_1e21_V_per_m2": -2.46, "asymmetry": 0.47}, "C6": {"Vzz_1e21_V_per_m2": -1.79, "asymmetry": 0.04}, "C7": {"Vzz_1e21_V_per_m2": -6.36, "asymmetry": 0.02}, "C8": {"Vzz_1e21_V_per_m2": 3.68, "asymmetry": 0.09}, "C9": {"Vzz_1e21_V_per_m2": -6.21, "asymmetry": 0.02}, "C10": {"Vzz_1e21_V_per_m2": -6.16, "asymmetry": 0.01}, "C11": {"Vzz_1e21_V_per_m2": -2.25, "asymmetry": 0.62}, "C12": {"Vzz_1e21_V_per_m2": -1.9, "asymmetry": 0.17}, "N1": {"Vzz_1e21_V_per_m2": -5.81, "asymmetry": 0.35, "Vzz_axis": "at 52° to its shortest bond (to C)", "isotope": "14N", "quadrupole_coupling_size_MHz": 2.87, "highest_NQR_line_MHz": 2.4}, "N2": {"Vzz_1e21_V_per_m2": -4.67, "asymmetry": 0.15, "Vzz_axis": "at 89° to its shortest bond (to C)", "isotope": "14N", "quadrupole_coupling_size_MHz": 2.31, "highest_NQR_line_MHz": 1.81}, "N3": {"Vzz_1e21_V_per_m2": -7.58, "asymmetry": 0.02, "Vzz_axis": "towards a neighbouring C", "isotope": "14N", "quadrupole_coupling_size_MHz": 3.74, "highest_NQR_line_MHz": 2.82}, "N4": {"Vzz_1e21_V_per_m2": -8.15, "asymmetry": 0.03, "Vzz_axis": "towards a neighbouring C", "isotope": "14N", "quadrupole_coupling_size_MHz": 4.03, "highest_NQR_line_MHz": 3.06}, "N5": {"Vzz_1e21_V_per_m2": -5.6, "asymmetry": 0.41, "Vzz_axis": "at 51° to its shortest bond (to C)", "isotope": "14N", "quadrupole_coupling_size_MHz": 2.77, "highest_NQR_line_MHz": 2.36}, "N6": {"Vzz_1e21_V_per_m2": -7.63, "asymmetry": 0.02, "Vzz_axis": "towards a neighbouring C", "isotope": "14N", "quadrupole_coupling_size_MHz": 3.77, "highest_NQR_line_MHz": 2.85}, "N7": {"Vzz_1e21_V_per_m2": -7.54, "asymmetry": 0.03, "Vzz_axis": "towards a neighbouring C", "isotope": "14N", "quadrupole_coupling_size_MHz": 3.72, "highest_NQR_line_MHz": 2.82}, "N8": {"Vzz_1e21_V_per_m2": -4.66, "asymmetry": 0.16, "Vzz_axis": "at 88° to its shortest bond (to C)", "isotope": "14N", "quadrupole_coupling_size_MHz": 2.3, "highest_NQR_line_MHz": 1.82}, "H1": {"Vzz_1e21_V_per_m2": 2.92, "asymmetry": 0.11, "isotope": "2H", "quadrupole_coupling_size_MHz": 0.202, "highest_NQR_line_MHz": 0.157}, "H2": {"Vzz_1e21_V_per_m2": 2.72, "asymmetry": 0.08, "isotope": "2H", "quadrupole_coupling_size_MHz": 0.188, "highest_NQR_line_MHz": 0.145}, "H3": {"Vzz_1e21_V_per_m2": 2.99, "asymmetry": 0.09, "isotope": "2H", "quadrupole_coupling_size_MHz": 0.207, "highest_NQR_line_MHz": 0.16}, "H4": {"Vzz_1e21_V_per_m2": 2.76, "asymmetry": 0.1, "isotope": "2H", "quadrupole_coupling_size_MHz": 0.191, "highest_NQR_line_MHz": 0.148}, "H5": {"Vzz_1e21_V_per_m2": 2.96, "asymmetry": 0.09, "isotope": "2H", "quadrupole_coupling_size_MHz": 0.205, "highest_NQR_line_MHz": 0.158}, "H6": {"Vzz_1e21_V_per_m2": 2.74, "asymmetry": 0.08, "isotope": "2H", "quadrupole_coupling_size_MHz": 0.189, "highest_NQR_line_MHz": 0.145}, "H7": {"Vzz_1e21_V_per_m2": 2.89, "asymmetry": 0.11, "isotope": "2H", "quadrupole_coupling_size_MHz": 0.2, "highest_NQR_line_MHz": 0.155}, "H8": {"Vzz_1e21_V_per_m2": 2.79, "asymmetry": 0.08, "isotope": "2H", "quadrupole_coupling_size_MHz": 0.193, "highest_NQR_line_MHz": 0.148}, "H9": {"Vzz_1e21_V_per_m2": 2.72, "asymmetry": 0.07, "isotope": "2H", "quadrupole_coupling_size_MHz": 0.188, "highest_NQR_line_MHz": 0.145}, "H10": {"Vzz_1e21_V_per_m2": 2.74, "asymmetry": 0.09, "isotope": "2H", "quadrupole_coupling_size_MHz": 0.19, "highest_NQR_line_MHz": 0.146}, "H11": {"Vzz_1e21_V_per_m2": 2.97, "asymmetry": 0.11, "isotope": "2H", "quadrupole_coupling_size_MHz": 0.205, "highest_NQR_line_MHz": 0.16}, "H12": {"Vzz_1e21_V_per_m2": 2.87, "asymmetry": 0.11, "isotope": "2H", "quadrupole_coupling_size_MHz": 0.198, "highest_NQR_line_MHz": 0.154}}}, "structure": {"cell": {"a": 8.02, "b": 8.535, "c": 13.694, "alpha": 88.8, "beta": 77.57, "gamma": 63.37}, "sites": [["Cd", "1a", 0, 0, 0], ["Cd", "1h", 0.5, 0.5, 0.5], ["Cd", "2i", 0.2652, 0.1163, 0.2987], ["C", "2i", 0.0343, 0.6831, 0.6304], ["C", "2i", 0.1129, 0.0418, 0.7561], ["C", "2i", 0.1913, 0.1979, 0.8407], ["C", "2i", 0.1679, 0.1426, 0.5849], ["C", "2i", 0.2148, 0.2427, 0.7439], ["C", "2i", 0.2338, 0.5739, 0.9109], ["C", "2i", 0.2584, 0.0817, 0.1408], ["C", "2i", 0.2664, 0.5398, 0.1779], ["C", "2i", 0.3223, 0.8635, 0.3653], ["C", "2i", 0.4348, 0.2297, 0.3463], ["C", "2i", 0.4138, 0.4579, 0.8593], ["C", "2i", 0.4206, 0.6886, 0.9223], ["N", "2i", 0.1264, 0.0733, 0.8474], ["N", "2i", 0.1642, 0.1421, 0.6913], ["N", "2i", 0.188, 0.5804, 0.591], ["N", "2i", 0.2179, 0.0637, 0.0669], ["N", "2i", 0.2401, 0.7173, 0.9502], ["N", "2i", 0.3675, 0.7309, 0.4014], ["N", "2i", 0.4889, 0.3065, 0.389], ["N", "2i", 0.4698, 0.4668, 0.1327], ["H", "2i", 0.0718, 0.9463, 0.7335], ["H", "2i", 0.0563, 0.2664, 0.5691], ["H", "2i", 0.101, 0.5656, 0.9208], ["H", "2i", 0.1446, 0.0337, 0.5627], ["H", "2i", 0.217, 0.2449, 0.9056], ["H", "2i", 0.1907, 0.6669, 0.15], ["H", "2i", 0.2595, 0.3353, 0.7078], ["H", "2i", 0.2142, 0.4505, 0.1569], ["H", "2i", 0.2428, 0.5539, 0.2594], ["H", "2i", 0.3074, 0.1258, 0.5426], ["H", "2i", 0.4701, 0.3322, 0.8178], ["H", "2i", 0.4755, 0.7767, 0.9396]], "relaxed_in": "r²SCAN+rVV10", "starting_structure": "a measured one from the Crystallography Open Database"}, "ground_state": {"method": "r²SCAN+rVV10", "program": "dft", "energy_above_hull_meV_per_atom": 231, "magnetic_order": "none"}, "notes_on_the_results": {"notes": ["By Löwdin's projections, N3's p orbital along the axis of Vzz holds 1.51 electrons, and the two across it 1.18 each on average; N4's p orbital along the axis of Vzz holds 1.51 electrons, and the two across it 1.18 each on average; N6's p orbital along the axis of Vzz holds 1.51 electrons, and the two across it 1.18 each on average. These counts move charge from anions to cations, so they compare only between sites with like neighbours, and to about 0.03 electron. In our tests such counts followed large changes of a gradient, but not always those of about 10%.", "Where the asymmetry is near 1, Vzz's sign and axis say little.", "The remaining notes are on the crystal's structure and ground state.", "Its volume ends 7% smaller than in the measured structure from which it began."]}, "run_times": {"this_property": ["r²SCAN+rVV10 single point with electric field gradients (68 atoms, 60 k-points): 40 s on 16 vCPUs (AMD EPYC).", "r²SCAN+rVV10 single point (68 atoms, 60 k-points): 53 s on 16 vCPUs (AMD EPYC).", "Together these used 25 vCPU-minutes."]}}